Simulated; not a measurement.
{"formula": "Ca3In2As4", "space_group": "Pnnm", "property": "Seebeck coefficient against doping and temperature", "of": {"carriers": "electrons"}, "method": {"name": "Boltzmann equation at a constant relaxation time, on r²SCAN's bands with spin–orbit coupling and without rVV10", "program": "The DFT code and BoltzTraP2 26.3.1", "known_error": "In our tests on 18 doped crystals with gaps under 1 eV in r²SCAN, it missed 76 measured coefficients by 24 μV/K in the median, and nine in ten by under 100. Our checks add no k-points between the lines that a note describes, so a value can occasionally be off by several times what they show, above all where many bands cross near an edge, as in a supercell."}, "notes": ["Each mass is that of one parabolic band with as many electrons and the same conductivity or Seebeck coefficient. Those are of the electrons alone, and count the undoped crystal's own among them.", "The values without an axis are for grains of all orientations side by side.", "While one sign of carrier conducts, the coefficient depends on how the relaxation time changes with energy, and not on its length. The second set of values has scattering in proportion to the density of states, which in doped crystals missed measurements by more, nearly always falling short, and sometimes had the wrong sign.", "Doping only moves the Fermi level in the static crystal's bands, which is crude at 10²¹ per cm³. Phonon drag and polarons are left out, and whether the crystal can be so doped or so heated isn't calculated."], "caution": "Some of these results are doubtful; see the notes after them.", "values": {"net_doping_per_cm3": [1e+18, 1e+19, 1e+20, 1e+21], "seebeck_coefficient_microvolt_per_K": {"300 K": [-220, -86, -99, null], "600 K": [-374, -219, -152, null], "900 K": [-412, -329, -196, -70]}, "seebeck_coefficient_with_scattering_by_density_of_states_microvolt_per_K": {"300 K": [-159, -20, 48, null], "600 K": [-259, -84, 25, null], "900 K": [-317, -161, -18, -7]}, "seebeck_coefficient_by_axis_microvolt_per_K": {"a": {"300 K": [-215, -70, -41, null], "600 K": [-328, -159, -73, null], "900 K": [-244, -243, -118, -84]}, "b": {"300 K": [-212, -71, -67, null], "600 K": [-336, -173, -104, null], "900 K": [-340, -272, null, null]}, "c": {"300 K": [-230, -107, -119, null], "600 K": [-423, -270, -178, null], "900 K": [-510, -375, -219, -63]}}, "conductivity_over_relaxation_time_1e18_per_ohm_m_s": {"300 K": [0.21, 1.6, 7.8, null], "600 K": [0.14, 1.2, 7.2, null], "900 K": [0.11, 0.85, 6.5, 41]}, "conductivity_over_relaxation_time_by_axis_1e18_per_ohm_m_s": {"a": {"300 K": [0.22, 1.6, 3.8, null], "600 K": [0.13, 0.97, 3.3, null], "900 K": [0.085, 0.54, 2.7, 8.8]}, "b": {"300 K": [0.17, 1.1, 3.6, null], "600 K": [0.098, 0.74, 3.1, null], "900 K": [0.064, 0.45, 2.6, null]}, "c": {"300 K": [0.24, 2.0, 16, null], "600 K": [0.2, 1.8, 15, null], "900 K": [0.19, 1.6, 14, 100]}}, "undoped_seebeck_coefficient_microvolt_per_K": {"300 K": -421, "600 K": -227, "900 K": -152}, "undoped_seebeck_coefficient_with_scattering_by_density_of_states_microvolt_per_K": {"300 K": -915, "600 K": -470, "900 K": -295}, "undoped_seebeck_coefficient_by_axis_microvolt_per_K": {"a": {"300 K": -46, "600 K": 19, "900 K": 126}, "b": {"300 K": -605, "600 K": -215, "900 K": -56}, "c": {"300 K": -837, "600 K": -498, "900 K": -399}}, "undoped_conductivity_over_relaxation_time_1e18_per_ohm_m_s": {"300 K": 3.2e-06, "600 K": 0.0041, "900 K": 0.062}, "undoped_conductivity_over_relaxation_time_by_axis_1e18_per_ohm_m_s": {"a": {"300 K": 4.4e-06, "600 K": 0.0049, "900 K": 0.063}, "b": {"300 K": 2.4e-06, "600 K": 0.0028, "900 K": 0.038}, "c": {"300 K": 2.9e-06, "600 K": 0.0045, "900 K": 0.085}}, "undoped_carriers_of_each_sign_per_cm3": {"300 K": 10000000000000.0, "600 K": 1.9e+16, "900 K": 4.4e+17}, "fermi_level_above_the_conduction_band_bottom_eV": {"300 K": [0.01, 0.12, 0.26, null], "600 K": [-0.07, 0.06, 0.23, null], "900 K": [-0.2, -0.03, 0.18, 0.5]}, "conductivity_mass_in_electron_masses": {"300 K": [0.13, 0.18, 0.36, null], "600 K": [0.2, 0.24, 0.39, null], "900 K": [0.31, 0.33, 0.43, 0.69]}, "seebeck_mass_in_electron_masses": {"300 K": [0.11, 0.14, 0.76, null], "600 K": [0.2, 0.26, 0.67, null], "900 K": [0.39, 0.43, 0.67, 0.8]}, "highest_power_factor_over_relaxation_time_1e10_W_per_m_K2_s": {"300 K": 8.5, "600 K": 19, "900 K": 30}, "doping_at_that_power_factor_per_cm3": {"300 K": 2e+20, "600 K": 2e+20, "900 K": 3e+20}, "seebeck_coefficient_at_that_power_factor_microvolt_per_K": {"300 K": -87, "600 K": -121, "900 K": -141}, "with_a_coefficient_of_at_least_100_microvolt_per_K": {"highest_power_factor_over_relaxation_time_1e10_W_per_m_K2_s": {"300 K": 7.0}, "doping_at_that_power_factor_per_cm3": {"300 K": 9e+19}, "seebeck_coefficient_at_that_power_factor_microvolt_per_K": {"300 K": -100}}, "gap_of_these_bands_eV": 0.63}, "structure": {"cell": {"a": 6.606, "b": 16.095, "c": 4.314}, "sites": [["Ca", "2a", 0, 0, 0], ["Ca", "4g", 0.2779, 0.1954, 0], ["In", "4g", 0.14, 0.4117, 0], ["As", "4g", 0.2289, 0.827, 0], ["As", "4g", 0.2576, 0.5708, 0]], "relaxed_in": "r²SCAN+rVV10", "starting_structure": "a calculated one from the Materials Project"}, "ground_state": {"method": "r²SCAN+rVV10", "program": "dft", "energy_above_hull_meV_per_atom": 0, "magnetic_order": "none"}, "notes_on_the_results": {"notes": ["The undoped crystal's own electrons and holes change the coefficient by 10 μV/K or more up to 10¹⁸ per cm³ at 900 K, and the second set's often at heavier doping and lower temperature too. Those values hang on the gap, and on giving electrons and holes the same relaxation time. r²SCAN usually makes a gap too narrow. HSE06 gives these bands a gap of 0.82 eV.", "The bands have a gap of 0.63 eV, against a gap of 0.68 eV without spin–orbit coupling.", "The sums count the calculated bands' states within 1.2 eV of the band edges, with BoltzTraP2's limit on the Fermi function's argument (fd._FD_XMAX) set to 60. For the second set, our script finds the mean squared velocity at each energy in bins of 0.005 meV, on up to eight randomly shifted k-meshes.", "BoltzTraP2 interpolated the bands from 287 k-points that symmetry leaves distinct, and misses further points near the edges by about 1 meV. The crystal's lattice planes lie up to 16.1 Å apart, so each k-point near a band edge was put on a line of 16 across the zone, at right angles to those planes. As a check, the sums were repeated with lines of half as many, and with a Fourier series that is smoother from one line to the next, each time with other random shifts. That changes the given tables of Seebeck coefficients and conductivities by 4% or less, with a coefficient's size taken as at least 86 μV/K and at most 500. Any that it changes by over 5%, or doesn't give, is null, as is an axis's coefficient wherever its conductivity is. So is any mass or power factor that rests on one, or itself changes by over 10%, or whose best doping isn't settled.", "The undoped values hang on the gap, and the coefficient above all on the assumption that electrons and holes have the same relaxation time. At 300 and 600 K they hold only for a perfect crystal, since a real one's defects can outnumber so few carriers.", "A Seebeck coefficient is also null where the Fermi level would lie over 0.5 eV beyond the gap, which wasn't calculated.", "The highest power factor is sought among the dopings of 10¹⁷ to 10²¹ per cm³ that give the coefficient the carriers' own sign, and leave the Fermi level within 0.5 eV of the gap. At 300 K its coefficient is under 100 μV/K in size, so the carriers' own conduction of heat would leave a poor thermoelectric.", "The remaining notes are on the crystal's structure and ground state.", "Learned potentials relaxed some other structures of this formula and put them higher, and DFT didn't calculate them, so one may still be lower.", "At its size, the gap in r²SCAN+rVV10 is typically 20 to 40% too narrow, by our tests, and can be under half the real one."]}, "run_times": {"this_property": ["r²SCAN single point, 2 runs (18 atoms): 15 s (24 k-points) and 22 s (84 k-points) on 4 vCPUs (AMD EPYC).", "r²SCAN single point with band energies (18 atoms, 48 k-points, bands at 90 k-points): 24 s on 16 vCPUs (AMD EPYC).", "r²SCAN single point with band energies (18 atoms, 48 k-points, bands at 4 k-points): 20 s on 4 vCPUs (AMD EPYC).", "r²SCAN+SOC single point with band energies, 4 runs (18 atoms, 48 k-points): from 31 s (bands at 9 k-points) to 58 s (bands at 47 k-points) on 16 vCPUs (AMD EPYC), summing to 3.1 min.", "r²SCAN+SOC single point with band energies, 2 runs (18 atoms, 48 k-points): 3.9 min (bands at 101 k-points) and 5.0 min (bands at 100 k-points) on 16 vCPUs (Intel Xeon).", "BoltzTraP2, band interpolation and Boltzmann transport, 3 runs (18 atoms, 12 bands): from 16 s to 20 s (both of those: 287 irreducible k-points) on 4 vCPUs (AMD EPYC), summing to 53 s.", "Together these used 3.4 vCPU-hours."]}}